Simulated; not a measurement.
{"formula": "HgCd3Te4", "space_group": "P-43m", "property": "refractive index and optical absorption", "method": {"name": "r²SCAN+rVV10 by independent particles, moved to HSE06's gap, without excitons, local fields, phonons or spin–orbit coupling", "program": "dft", "known_error": "In our tests on 54 crystals with direct gaps over 1.2 eV, it missed the refractive index measured below the gap by 3% on average, while Abbe numbers were about a quarter too high, and absorption near the edge was often only half the measured."}, "notes": ["The onsets share the error of HSE06's gap. In our tests on 150 semiconductors to which it gave 1 to 4 eV, HSE06 missed the measured gap by 0.3 eV on average, and was up to about 1 eV too narrow in ionic ones.", "The remaining notes are on the crystal's structure and ground state.", "The ground state's two gaps alone don't show whether spin–orbit coupling has inverted the bands.", "Without spin–orbit coupling, a narrow gap in r²SCAN+rVV10 of a compound of Sb, Te, Hg or Tl can be too wide as well as too narrow.", "With spin–orbit coupling a gap in r²SCAN+rVV10 is usually too narrow, unless the bands are inverted, so it needn't be nearer the real one than the gap without."], "caution": "Some of these results are doubtful; see the notes after them.", "structure": {"cell": {"a": 6.519}, "sites": [["Hg", "1a", 0, 0, 0], ["Cd", "3c", 0, 0.5, 0.5], ["Te", "4e", 0.2506, 0.2506, 0.2506]], "relaxed_in": "r²SCAN+rVV10", "starting_structure": "an ordered model of a disordered alloy, made by putting other elements into a structure from the Materials Project or the Crystallography Open Database and relaxing it with the learned potential PET-OMat"}, "values": {"refractive_index_at_long_wavelengths": 2.86, "electronic_permittivity": 8.18, "refractive_index_at_589_nm": 3.19, "abbe_number": null, "onset_of_direct_absorption_at_1_per_μm_eV": 1.15, "onset_above_band_gap_eV": 0.03, "onset_of_direct_absorption_at_10_per_μm_eV": 2.34, "direct_absorption_at_589_nm_per_μm": 7.1, "efficiency_of_an_ideal_solar_cell_0.5_μm_thick_by_direct_absorption_percent": 31.5}, "ground_state": {"method": "r²SCAN+rVV10", "program": "dft", "energy_above_hull_meV_per_atom": 4, "magnetic_order": "none"}, "notes_on_the_results": {"notes": ["Every transition is moved up by 0.41 eV, which makes the least direct gap 1.12 eV, as in HSE06. That is also its band gap.", "The transition across r²SCAN+rVV10's least direct gap, at Γ, is allowed: its Kane energy 2|p|²/m is 11.31 eV, as a mean over polarisations. That is summed over the 3 transitions within about 0.03 eV of the lowest.", "Up to 8 eV, the mean ε₂, smoothed, has peaks of 8.2 at 2.9 eV, 14 at 5.3 eV and 9.3 at 6.5 eV.", "Light of 589 nm lies above the direct gap, so the index there is the real part of a complex one, which we haven't tested and which can change fast with the wavelength. The index rises by 0.3109 from 656 to 486 nm, for an Abbe number of 7.1, which doesn't count, since the crystal absorbs at or near those wavelengths.", "Sunlight (AM1.5G) offers 43.8 mA/cm² above the band gap of 1.12 eV, of which a film 500 nm thick on a mirror, with no reflection at its front, absorbs 41.4. With only the radiative loss of a perfect absorber with that gap, a film's efficiency would be 31.5%.", "Spin–orbit coupling, which is left out, narrows the least direct gap by 0.30 eV, and may move the onsets by as much. The absorption at 589 nm could then be much stronger. A solar cell's efficiency could be far from this one."]}, "run_times": {"this_property": ["HSE06 single point (8 atoms, 54 k-points): 13 s on 16 vCPUs (AMD EPYC).", "r²SCAN+rVV10 single point with independent-particle optics, 2 runs (8 atoms, 128 k-points): 13 s (1 k-point for the optics, 14 empty bands) and 2.9 min (48 empty bands) on 4 vCPUs (AMD EPYC).", "Together these used 16 vCPU-minutes."]}}